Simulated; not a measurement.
{"series": "Capture at the levels of Cl_C–P_Si in 4H-SiC", "what_changes": "the charge", "about": "These values are gathered from the members' own records, and the series may have further members that aren't given here. A pair of members is compared in the methods that have both. The methods disagree on it if two put it in opposite orders, each by more than any stated margin, and it's otherwise too close to tell if one is within that margin. Signs are counted likewise. A percentage is null where the mean size is within the margin. Agreement between methods doesn't show that they're right.", "quantities": [{"quantity": "the level above the valence band, in eV", "methods_and_checks": ["DFT, in supercells of 120 to 224 sites, with the screened hybrid HSE06, r²SCAN with 1/ε∞ of exact exchange (DD-r²SCAN), the middle-range hybrid HISS and plain r²SCAN. Each has its own band edges and its own curves, along the line between the two charges' minima. A small v is a vacancy. HSE06's levels passed their lab check, missing 55 measured ones, mostly in Si, Ge and GaN, by 0.13 eV on average (10% of the gap), while HISS's and r²SCAN's failed it. HSE06's differences within a host missed by 0.14 eV, nearly their own mean size, its only three in oxides were about 0.4 eV too shallow, and no gate oxide or silicon nitride was checked."], "members": [{"member": "(+3/+2)", "note": "It lies on the hexagonal site of Si and the quasi-cubic site of C. Its own record has further notes.", "HSE06": 0.79, "DD-r²SCAN": 0.98, "HISS": 1.12, "r²SCAN": 0.45}, {"member": "(+2/+1)", "note": "It lies on the hexagonal site of C and the hexagonal site of Si. Its own record has further notes.", "HSE06": 2.25, "DD-r²SCAN": 2.33, "HISS": 2.61, "r²SCAN": 1.76}, {"member": "(+1/0)", "note": "It lies on the hexagonal site of C and the hexagonal site of Si. Its own record has further notes.", "HSE06": 2.55, "DD-r²SCAN": 2.74, "HISS": 2.96, "r²SCAN": 2.14}], "agreement": {"margin": 0.03, "all methods": {"on_each_member's_sign": {"disagree": 0}, "on_each_pair's_order": {"disagree": 0}}, "DD-r²SCAN against HSE06": {"on_each_member's_sign": {"disagree": 0}, "on_each_pair's_order": {"disagree": 0}, "mean_difference": 0.153, "mean_absolute_difference_as_percent_of_the_mean_size": 8.2, "mean_absolute_difference_in_changes_between_members_as_percent_of_their_mean_size": 6.3}, "HISS against HSE06": {"on_each_member's_sign": {"disagree": 0}, "on_each_pair's_order": {"disagree": 0}, "mean_difference": 0.367, "mean_absolute_difference_as_percent_of_the_mean_size": 19.7, "mean_absolute_difference_in_changes_between_members_as_percent_of_their_mean_size": 4.5}, "r²SCAN against HSE06": {"on_each_member's_sign": {"disagree": 0}, "on_each_pair's_order": {"disagree": 0}, "mean_difference": -0.413, "mean_absolute_difference_as_percent_of_the_mean_size": 22.2, "mean_absolute_difference_in_changes_between_members_as_percent_of_their_mean_size": 8.5}}}, {"quantity": "the mean of the two charges' relaxation energies, in eV", "methods_and_checks": ["DFT, in supercells of 120 to 224 sites, with the screened hybrid HSE06, r²SCAN with 1/ε∞ of exact exchange (DD-r²SCAN), the middle-range hybrid HISS and plain r²SCAN. Each has its own band edges and its own curves, along the line between the two charges' minima. A small v is a vacancy. These missed their lab check: 20 in HSE06, mostly in GaN, were too large by 0.17 eV on average (53% of their mean), as an offset and not a factor, though changes within a host were good to 28%."], "members": [{"member": "(+3/+2)", "note": "It lies on the hexagonal site of Si and the quasi-cubic site of C. Its own record has further notes.", "HSE06": 0.52, "DD-r²SCAN": 0.55, "HISS": 0.58, "r²SCAN": 0.51}, {"member": "(+2/+1)", "note": "It lies on the hexagonal site of C and the hexagonal site of Si. Its own record has further notes.", "HSE06": 0.47, "DD-r²SCAN": 0.59, "HISS": 0.61, "r²SCAN": 0.49}, {"member": "(+1/0)", "note": "It lies on the hexagonal site of C and the hexagonal site of Si. Its own record has further notes.", "HSE06": 0.41, "DD-r²SCAN": 0.46, "HISS": 0.51, "r²SCAN": 0.37}], "agreement": {"margin": 0.03, "all methods": {"on_each_member's_sign": {"disagree": 0}}, "DD-r²SCAN against HSE06": {"on_each_member's_sign": {"disagree": 0}, "mean_difference": 0.0667, "mean_absolute_difference_as_percent_of_the_mean_size": 14.3, "mean_absolute_difference_in_changes_between_members_as_percent_of_their_mean_size": 81.8}, "HISS against HSE06": {"on_each_member's_sign": {"disagree": 0}, "on_each_pair's_order": {"disagree": 0}, "mean_difference": 0.1, "mean_absolute_difference_as_percent_of_the_mean_size": 21.4, "mean_absolute_difference_in_changes_between_members_as_percent_of_their_mean_size": 72.7}, "r²SCAN against HSE06": {"on_each_member's_sign": {"disagree": 0}, "on_each_pair's_order": {"disagree": 0}, "mean_difference": -0.01, "mean_absolute_difference_as_percent_of_the_mean_size": 5.0, "mean_absolute_difference_in_changes_between_members_as_percent_of_their_mean_size": 54.5}}}, {"quantity": "the classical barrier to capturing a hole, in eV, where the level is in the gap and the curves give one under 2.5", "methods_and_checks": ["DFT, in supercells of 120 to 224 sites, with the screened hybrid HSE06, r²SCAN with 1/ε∞ of exact exchange (DD-r²SCAN), the middle-range hybrid HISS and plain r²SCAN. Each has its own band edges and its own curves, along the line between the two charges' minima. A small v is a vacancy. These missed their lab check: half of 16 in HSE06 were 0.12 to 2.3 eV where the measured activation energy is under 0.09, so a high one doesn't show that the real capture is slow."], "members": [{"member": "(+3/+2)", "note": "It lies on the hexagonal site of Si and the quasi-cubic site of C. Its own record has further notes.", "HSE06": 0.03, "DD-r²SCAN": 0.08, "r²SCAN": 0.0}, {"member": "(+2/+1)", "note": "It lies on the hexagonal site of C and the hexagonal site of Si. Its own record has further notes. HSE06's and DD-r²SCAN's rest on an extended curve."}, {"member": "(+1/0)", "note": "It lies on the hexagonal site of C and the hexagonal site of Si. Its own record has further notes. HSE06's, DD-r²SCAN's, HISS's and r²SCAN's rest on an extended curve."}]}]}